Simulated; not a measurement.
{"formula": "SrThBr6", "space_group": "Pmma", "property": "point defect", "of": {"defect": "Y on Th's site"}, "method": {"name": "DD-RSH-CAM supercell at one k-point, with the atoms held where r²SCAN+rVV10 left them after a search in PBEsol, and corrected for its size", "program": "VASP 6.6.1, with our DFT code for the band gap and the permittivities, and pydefect 0.10.1 for the correction", "known_error": "Four deep acceptors' levels were 0.4 to 1.2 eV deeper than measured."}, "notes": ["Charges from +1 to −1 were calculated, in a supercell of 48 atoms whose images lie 10.2 Å apart. There, at one mean-value k-point, away from Γ, VASP relaxed nine defect structures with PBEsol, and then, with r²SCAN+rVV10, the best at each charge that the defect held. A relaxation stops, often at its first step in the second functional, once it is predicted to gain under 4 meV more in the first or 8 meV in the second, and that gain is counted. One that runs out of steps may have up to 50 meV left. The size correction (after Kumagai and Oba) uses a static permittivity of 6.8 to 12.5 by axis.", "Only the nearest neighbours are listed, so longer bonds may be left out.", "The remaining notes are on the crystal's structure and ground state.", "The gap of a halide in r²SCAN+rVV10 is typically 25 to 35% too narrow, by our tests.", "With spin–orbit coupling a gap in r²SCAN+rVV10 is usually too narrow, so it needn't be nearer the real one than the gap without."], "caution": "Some of these results are doubtful; see the notes after them.", "values": {"host_band_gap_eV": 4.83, "stable_charges": [0, -1], "further_charges_may_be_stable": true, "transition_levels": [{"charges": "0/-1", "above_valence_band_eV": 0.98, "below_conduction_band_eV": 3.86}]}, "structure": {"cell": {"a": 9.215, "b": 4.387, "c": 11.785}, "sites": [["Sr", "2e", 0.25, 0, 0.2379], ["Th", "2f", 0.25, 0.5, 0.7657], ["Br", "2e", 0.25, 0, 0.592], ["Br", "2f", 0.25, 0.5, 0.0487], ["Br", "4i", 0.0672, 0, 0.8638], ["Br", "4j", 0.0491, 0.5, 0.3483]], "relaxed_in": "r²SCAN+rVV10", "starting_structure": "a calculated one from the Materials Project"}, "ground_state": {"method": "r²SCAN+rVV10", "program": "our DFT code", "energy_above_hull_meV_per_atom": 32, "magnetic_order": "none"}, "notes_on_the_results": {"notes": ["VASP then ran DD-RSH-CAM on three of the defect's structures and on the perfect cell, with the atoms held. Those are the states that were stable in r²SCAN or might become so, and the hybrid hasn't tested any other charge. The valence-band top is the perfect cell's highest level, moved by r²SCAN's step from its k-point to the true top, and the gap of 4.8 eV is DD-RSH-CAM's by our DFT code. These values leave out spin–orbit coupling, which narrows the ground state's gap by 0.17 eV. DD-RSH-CAM's share of exact exchange falls from 100% at short range to 24% at long range, which is the inverse of the crystal's electronic permittivity, and is half way between at 0.4 Å. Where a band edge is made of f levels, DD-RSH-CAM's gap can be far too wide. In our tests of CeO₂ and ThO₂, whose f shells are empty, it is 5.0 and 7.3 eV, where HSE06 gives 3.6 and 6.1.", "As the Fermi level rises through the gap, the defect's charge goes from 0 to −1. (0/−1) lies 0.98 eV above the valence-band top and 3.86 eV below the conduction-band bottom. No positive state was found to be stable in the gap (but no starting structure put a second hole into the first one's distortion).", "Counting from the valence-band top, the study from r²SCAN+rVV10's energies, in HSE06's gap of 3.8 eV, has (0/−1) at 0.90 eV. That puts (0/−1) 2.91 eV below HSE06's conduction-band bottom. That study's energy at a charge of 0 isn't plain r²SCAN's, whose self-interaction tends to spread a carrier. The trapped hole's energy is taken from its orbital, as calculated in the same structure without that carrier.", "At a charge of −1, it has 8 Br at 2.91 to 3.06 Å, where Th had 9 Br at 3.00 to 3.34 Å (of which 1 Br is now 3.98 Å away), and lies 0.3 Å off the site. At a charge of 0, with one unpaired electron and 88% of the atoms' spin on two Br, it has 8 Br at 2.84 to 3.16 Å, where Th had 9 Br at 3.00 to 3.34 Å (of which 1 Br is now 4.03 Å away), and lies 0.5 Å off the site.", "With self-interaction taken out, the study in r²SCAN traps a hole 0.90 eV from the valence-band top, at a charge of 0. Methods can differ by half an eV or more on such a carrier, even on one structure.", "Much of the conduction-band bottom lies on Th, whose 5f levels r²SCAN+rVV10 misplaces, so the defect's levels are less sure than usual."]}, "run_times": {"this_property": ["Our DFT code, r²SCAN DFPT permittivity and Born charges with their ground state (16 atoms, 36 k-points, further k-points of its own for the field's response): 12 s on 16 vCPUs (AMD EPYC).", "Our DFT code, RPA@r²SCAN dielectric matrix at one q-point with its ground state (16 atoms, 2 k-points, 1,987 empty bands, 150 eV screening cutoff): 98 s on 16 vCPUs (Intel Xeon).", "Our DFT code, DD-RSH-CAM single point (16 atoms, 30 k-points): 1.9 min on 32 vCPUs (Intel Xeon).", "Our DFT code, DD-RSH-CAM's screened stand-in single point with band energies (16 atoms, 30 k-points, bands at 1 k-point): 2.9 min on 32 vCPUs (Intel Xeon).", "Our DFT code, r²SCAN single point, 2 runs (16 atoms): 13 s (24 k-points) and 20 s (84 k-points) on 4 vCPUs (AMD EPYC).", "Our DFT code, r²SCAN single point with band energies (16 atoms, 24 k-points, bands at 55 k-points): 13 s on 16 vCPUs (AMD EPYC).", "Our DFT code, r²SCAN single point with band energies (16 atoms, 24 k-points, bands at 14 k-points): 16 s on 4 vCPUs (AMD EPYC).", "Our DFT code, HSE06 single point with band energies (16 atoms, 30 k-points, bands at 1 k-point): 41 s on 32 vCPUs (AMD EPYC).", "Our DFT code, r²SCAN single point with band energies (16 atoms, 48 k-points, bands at 4 k-points): 24 s on 4 vCPUs (Intel Xeon).", "Our DFT code, r²SCAN DFPT Γ-point phonons, permittivity and Born charges with their ground state (16 atoms, 36 k-points, further k-points of its own for the field's response): 66 s on 16 vCPUs (Intel Xeon).", "pydefect, finite-size charge corrections, 19 runs: 2 to 3 s each on 4 vCPUs, summing to 39 s.", "Its runs, timed or not, include those on the perfect crystal, and the semilocal search for the defect's structures."]}}